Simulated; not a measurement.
{"formula": "LaRhPdSn2", "space_group": "P2_1/m", "property": "plasma frequency and Fermi velocity", "method": {"name": "r²SCAN", "program": "The DFT code and BoltzTraP2 26.3.1", "known_error": "In our tests on 28 metals, its plasma frequencies missed the measured ones by 13% in the median and were mostly too high, most of all in the magnets Fe and FeSn, at 1.7 and 2.6 times the measured."}, "notes": ["BoltzTraP2 interpolated the bands from 1901 irreducible k-points. The sums over the Fermi surface are at 300 K, without spin–orbit coupling. The plasma frequency is Drude's, unscreened. All electrons are taken to have one mean free path λ, which isn't calculated. Correlations that make electrons heavier are left out."], "values": {"plasma_frequency_eV": 4.28, "rms_fermi_velocity_1e5_m_per_s": 5.32, "resistivity_times_mean_free_path_1e-16_ohm_m2": 14.9, "lowest_plasma_frequency_eV": 2.87, "highest_plasma_frequency_eV": 4.91, "resistivity_times_mean_free_path_along_best_axis_1e-16_ohm_m2": 11.4, "resistivity_times_mean_free_path_along_worst_axis_1e-16_ohm_m2": 32.3}, "structure": {"cell": {"a": 4.691, "b": 4.651, "c": 10.252, "beta": 91.99}, "sites": [["La", "2e", 0.2392, 0.25, 0.2479], ["Rh", "2e", 0.2643, 0.25, 0.6244], ["Pd", "2e", 0.7971, 0.25, 0.0015], ["Sn", "2e", 0.2844, 0.25, 0.8752], ["Sn", "2e", 0.7548, 0.25, 0.5009]], "relaxed_in": "r²SCAN", "starting_structure": "a calculated one from the Open Quantum Materials Database"}, "ground_state": {"method": "r²SCAN", "program": "dft", "energy_above_hull_meV_per_atom": 0, "magnetic_order": "none"}, "notes_on_the_results": {"notes": ["The plasma frequency is 4.91 eV along b, 4.75 at 2° from a and 2.87 at 2° from the normal to the ab plane, with a root mean square of 4.28. On their own k-mesh, these sums have 0.55 states per eV and atom at the Fermi level.", "The resistivity times λ is 11.4 × 10⁻¹⁶ Ω m² along b, 12.0 at 2° from a and 32.3 at 2° from the normal to the ab plane, with a harmonic mean of 14.9."]}, "run_times": {"this_property": ["r²SCAN single point with band energies, 8 runs (10 atoms, 196 k-points): from 11 s (bands at 105 k-points) to 38 s (bands at 951 k-points) on 16 vCPUs (AMD EPYC), summing to 3.2 min.", "BoltzTraP2, band interpolation and Boltzmann transport, 4 runs (10 atoms, 8 bands): from 4 s (686 irreducible k-points) to 17 s (1,901 irreducible k-points) on 4 vCPUs (AMD EPYC), summing to 31 s.", "Together these used 53 vCPU-minutes."]}}